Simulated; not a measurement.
{"material": "Cmcm SrSn(010) on Pm-3m YZn(110)", "family": "joints between two conductors", "design": {"substrate": "YZn", "film": "SrSn", "fit": 1}, "method": "One abrupt interface between two stoichiometric slabs in vacuum, at 0 K, with the film strained to the substrate. Indices are on the axes of each space group's standard setting. Each crystal was relaxed beforehand in r²SCAN+rVV10 in VASP. The learned potential PET-MAD ranked its faces and endings, and with D3 chose the arrangement, and but for magnetic metals and some other magnets set the film's thinning and inner displacements and each slab's far face, which DFT holds as they are. r²SCAN+rVV10 in our DFT code (PAW, 480 eV, dipole correction) relaxed up to 6 Å on each side of the interface, and the same atoms of each slab alone, for up to three pairs of endings. The values are those of the pair with the highest work of separation less the cost of its two cuts, which is the potential's less what the bare slabs gain in DFT.", "check_against_measurements": {"summary": "The works were compared with published values for 30 pairs. The 6 pairs of solid elements, whose values rest on estimated surface energies, were 0.27 J/m² off (root mean square), but the 24 of a metal on a carbide, nitride or boride, mostly measured as liquid drops and then raised by 28% (the median by which the solid metals' calculated surface energies exceed their liquids' measured surface tensions), were 1.3 J/m² too high on average, and their differences hardly beat predicting none (1.15 against 1.26 J/m²). The work functions of 41 faces, nearly all of elements, were 0.31 eV off, and 0.11 eV too low on average. Works between other compounds, and the distance, are unchecked. About a fifth of the library was added after this comparison: most of its magnets, ordered alloys and semimetals, every crystal of over 24 atoms, and those with Pr, Nd or a noble gas.", "properties": {"work of separation": {"bar": "missed, with an error in a change of 1.18 J/m², against a bar of 0.45 and 1.44 for predicting no change", "least_change_taken_as_resolved": "1.45 J/m²"}, "contact potential": {"bar": "missed, with an error in a change of 0.41 eV, against a bar of 0.30 and 0.82 for predicting no change", "least_change_taken_as_resolved": "0.45 eV"}}}, "warnings": ["Nothing tests how far the two crystals would react in time, or whether this interface could be grown. Other faces, endings or oxygen contents can give very different values."], "substrate": {"formula": "YZn", "space_group": "Pm-3m", "lattice_lengths_A": [3.553, 3.553, 3.553], "face": "(110)", "cells_in_the_ending": 1, "outer_planes_before_relaxing": "YZn, YZn at 2.5 Å", "on_the_relaxed_bare_face": "each element's outermost atom lies at a depth of 0.0 Å for Y and 0.1 Å for Zn", "bare_work_function_eV": 3.78}, "film": {"formula": "SrSn", "space_group": "Cmcm", "lattice_lengths_A": [5.071, 12.067, 4.5], "face": "(010)", "cells_in_the_ending": 1, "outer_planes_before_relaxing": "Sr, Sn at 0.7 Å, Sn at 2.6 Å", "on_the_relaxed_bare_face": "each element's outermost atom lies at a depth of 0.0 Å for Sr and 0.5 Å for Sn", "note": "The lattice lengths are the unstrained crystal's, and the bare levels the strained film's.", "bare_work_function_eV": 2.06}, "fit": "4 cells of SrSn(010) on 5 of YZn(110), with [100] along [1-10], in 89.3 Å² and 82 atoms; the film is strained by −0.9% and −1.3% in the plane and +0.7% along its normal", "values": {"work_of_separation_J_per_m2": 1.3, "shortest_distance_across_A": 3.08, "contact_potential_eV": -1.72}, "standard_errors": {}, "definitions": {"work_of_separation_J_per_m2": "The energy to part the interface into two relaxed slabs, with the film still strained.", "shortest_distance_across_A": "The shortest distance between an atom of the substrate and one of the film.", "contact_potential_eV": "The film's work function less the substrate's, on the bare faces that join."}, "search": ["the learned potential PET-MAD, with D3's dispersion, relaxed 32 placings, and has a work of separation of 1.32 J/m² for this one", "YZn ends, before relaxing and in one cell of its face, in YZn, YZn at 2.5 Å", "SrSn ends, before relaxing and in one cell of its face, in Sr, Sn at 0.7 Å, Sn at 2.6 Å"], "other_endings": [], "bonding": "shortest distance across 3.08 Å (Sr–Zn, the film's atom first); contacts within 1.17 times their covalent radii and 0.7 Å of both atoms' shortest: Sr–Zn 5.6 per nm² at 3.08–3.45 Å, Sn–Y 5.6 per nm² at 3.28–3.77 Å, Sr–Y 4.5 per nm² at 3.72–3.79 Å", "structure": {"cell_A": [[0.0, 5.025, 0.0], [-17.765, 0.0, 0.0], [0.0, 0.0, 35.84]], "symbols": "Y Zn Y Zn Y Zn Y Zn Y Zn Y Zn Y Zn Y Zn Y Zn Y Zn Y Zn Y Zn Y Zn Y Zn Y Zn Y Zn Y Zn Y Zn Y Zn Y Zn Y Zn Y Zn Y Zn Y Zn Y Zn Sr Sn Sn Sr Sr Sn Sn Sr Sr Sn Sn Sr Sr Sn Sn Sr Sr Sn Sn Sr Sr Sn Sn Sr Sr Sn Sn Sr Sr Sn Sn Sr", "substrate_atoms": 50, "positions_from_the_learned_potential_A": [[-14.21, 5.02, 6.97], [-12.44, 2.51, 7.02], [-14.21, 2.51, 9.46], [-12.43, 5.02, 9.41], [-14.21, 0.0, 11.95], [-12.44, 2.51, 11.95], [-14.2, 2.52, 14.39], [-12.43, 0.0, 14.59], [-14.18, 0.01, 17.15], [-12.44, 2.53, 16.72], [-10.66, 5.02, 6.97], [-8.88, 2.51, 7.02], [-10.66, 2.51, 9.46], [-8.88, 5.02, 9.41], [-10.66, 0.0, 11.95], [-8.88, 2.51, 11.95], [-10.64, 2.51, 14.42], [-8.88, 0.01, 14.52], [-10.56, 0.01, 17.09], [-8.87, 2.53, 16.8], [-7.11, 5.02, 6.97], [-5.33, 2.51, 7.02], [-7.1, 2.51, 9.46], [-5.33, 5.02, 9.41], [-7.11, 0.0, 11.95], [-5.33, 2.51, 11.95], [-7.09, 2.51, 14.42], [-5.32, 0.0, 14.5], [-7.08, 0.01, 16.96], [-5.33, 2.53, 16.85], [-3.56, 5.02, 6.97], [-1.78, 2.51, 7.02], [-3.55, 2.51, 9.46], [-1.77, 5.02, 9.41], [-3.55, 0.0, 11.95], [-1.78, 2.51, 11.95], [-3.56, 2.52, 14.42], [-1.77, 0.01, 14.57], [-3.65, 0.01, 17.03], [-1.79, 2.53, 16.75], [-0.0, 5.02, 6.97], [-15.99, 2.51, 7.02], [-17.76, 2.51, 9.46], [-15.98, 5.02, 9.41], [0.0, 0.0, 11.95], [-15.99, 2.51, 11.95], [-0.0, 2.52, 14.41], [-15.98, 0.0, 14.62], [-0.09, 0.01, 17.14], [-15.97, 2.53, 16.69], [-13.99, 0.02, 28.87], [-16.21, 2.53, 28.34], [-13.99, 2.53, 26.38], [-16.21, 0.02, 25.66], [-13.98, 2.53, 22.97], [-16.21, 0.02, 22.31], [-13.99, 0.02, 20.38], [-16.19, 2.53, 19.76], [-0.66, 0.02, 28.87], [-2.88, 2.53, 28.34], [-0.66, 2.53, 26.38], [-2.89, 0.02, 25.66], [-0.68, 2.53, 22.96], [-2.92, 0.02, 22.2], [-0.65, 0.02, 20.34], [-2.84, 2.53, 19.71], [-5.1, 0.02, 28.87], [-7.33, 2.53, 28.34], [-5.1, 2.53, 26.38], [-7.33, 0.02, 25.66], [-5.11, 2.53, 22.91], [-7.31, 0.02, 22.14], [-5.1, 0.02, 20.13], [-7.34, 2.53, 19.68], [-9.54, 0.02, 28.87], [-11.77, 2.53, 28.34], [-9.55, 2.53, 26.38], [-11.77, 0.02, 25.66], [-9.53, 2.53, 22.93], [-11.74, 0.02, 22.27], [-9.56, 0.02, 20.23], [-11.8, 2.53, 19.75]], "relaxed_positions_A": [[-14.21, 5.02, 6.97], [-12.44, 2.51, 7.02], [-14.21, 2.51, 9.46], [-12.43, 5.02, 9.41], [-14.21, 0.0, 11.95], [-12.44, 2.51, 11.95], [-14.21, 2.52, 14.4], [-12.43, 0.0, 14.62], [-14.18, 0.01, 17.14], [-12.43, 2.53, 16.73], [-10.66, 5.02, 6.97], [-8.88, 2.51, 7.02], [-10.66, 2.51, 9.46], [-8.88, 5.02, 9.41], [-10.66, 0.0, 11.95], [-8.88, 2.51, 11.95], [-10.65, 2.52, 14.43], [-8.88, 0.0, 14.54], [-10.55, 0.01, 17.06], [-8.87, 2.52, 16.82], [-7.11, 5.02, 6.97], [-5.33, 2.51, 7.02], [-7.1, 2.51, 9.46], [-5.33, 5.02, 9.41], [-7.11, 0.0, 11.95], [-5.33, 2.51, 11.95], [-7.1, 2.52, 14.45], [-5.33, 0.0, 14.51], [-7.08, 0.01, 16.94], [-5.34, 2.52, 16.87], [-3.56, 5.02, 6.97], [-1.78, 2.51, 7.02], [-3.55, 2.51, 9.46], [-1.77, 5.02, 9.41], [-3.55, 0.0, 11.95], [-1.78, 2.51, 11.95], [-3.57, 2.52, 14.44], [-1.78, 0.0, 14.59], [-3.64, 0.01, 17.01], [-1.79, 2.52, 16.76], [-0.0, 5.02, 6.97], [-15.99, 2.51, 7.02], [-17.76, 2.51, 9.46], [-15.98, 5.02, 9.41], [0.0, 0.0, 11.95], [-15.99, 2.51, 11.95], [-0.0, 2.52, 14.41], [-15.99, 0.0, 14.64], [-0.08, 0.01, 17.12], [-15.98, 2.53, 16.72], [-13.98, 0.02, 28.92], [-16.2, 2.53, 28.39], [-13.98, 2.53, 26.42], [-16.2, 0.02, 25.71], [-13.98, 2.53, 22.99], [-16.21, 0.02, 22.38], [-14.0, 0.02, 20.41], [-16.19, 2.53, 19.79], [-0.66, 0.02, 28.92], [-2.88, 2.53, 28.39], [-0.66, 2.53, 26.42], [-2.88, 0.02, 25.71], [-0.68, 2.53, 22.97], [-2.91, 0.02, 22.24], [-0.63, 0.02, 20.36], [-2.84, 2.53, 19.72], [-5.1, 0.02, 28.92], [-7.32, 2.53, 28.39], [-5.1, 2.53, 26.42], [-7.32, 0.02, 25.71], [-5.11, 2.53, 22.92], [-7.31, 0.02, 22.15], [-5.08, 0.02, 20.14], [-7.33, 2.53, 19.68], [-9.54, 0.02, 28.92], [-11.76, 2.53, 28.39], [-9.54, 2.53, 26.42], [-11.76, 0.02, 25.71], [-9.53, 2.53, 22.94], [-11.75, 0.02, 22.33], [-9.58, 0.02, 20.24], [-11.8, 2.53, 19.76]], "largest_force_eV_per_A": 0.034}, "run_times": ["structure search with the learned potential PET-MAD and D3 (82 atoms): 100 s on 16 vCPUs (Intel Xeon).", "r²SCAN+rVV10 relaxation of a slab in our DFT code, 2 runs (50 to 82 atoms): 43 to 245 s each on 16 vCPUs (Intel Xeon).", "r²SCAN+rVV10 single point of a slab in our DFT code, 2 runs (50 to 82 atoms): 75 to 128 s each on 16 vCPUs (AMD EPYC, Intel Xeon).", "r²SCAN+rVV10 relaxation of a slab in our DFT code (32 atoms): 50 s on 16 vCPUs (AMD EPYC).", "r²SCAN+rVV10 single point of a slab in our DFT code (32 atoms): 72 s on 16 vCPUs (Intel Xeon)."]}